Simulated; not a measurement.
{"material": "amorphous Ga₆₀Sn₄₀ oxide", "nominal_atomic_percent": {"Ga": 22.22, "O": 62.96, "Sn": 14.81}, "how_its_cells_were_made": "The learned potential PET-MAD-S 1.6 cooled 6 melts of about 99 atoms (starting temperature 3300 to 3900 K) at 73 to 85 K/ps, with its pressure corrected to DFT's, to 45% of their starting temperature, and then to 300 K in a few ps. VASP, in r²SCAN+rVV10 without spin, then relaxed each glass's atoms and volume at 0 K. Springs kept the hot anions from pairing. So fast a quench leaves more disorder than a real glass has, and the composition may really crystallise or unmix.", "cell": "Number 6 of 6. One cell's values scatter about the glass's.", "atoms_in_the_cell": {"Ga": 22, "O": 61, "Sn": 14}, "structure": {"method": "A learned potential's quench, last relaxed in r²SCAN+rVV10 by our DFT code.", "cubic_cell_side_angstrom": 10.557, "positions_angstrom": {"Ga": [[5.05, 5.05, 0.29], [5.28, 10.09, 4.39], [2.81, 3.76, 1.56], [9.53, 6.07, 3.71], [7.34, 4.3, 3.2], [0.25, 9.06, 10.27], [2.33, 8.5, 3.24], [0.06, 7.34, 7.85], [2.0, 3.16, 6.85], [2.69, 7.97, 6.29], [1.18, 6.33, 1.37], [3.89, 0.5, 1.84], [10.39, 10.28, 2.72], [1.66, 5.53, 4.4], [6.43, 8.37, 9.5], [3.13, 5.81, 8.55], [3.58, 8.23, 0.12], [1.32, 2.46, 3.59], [8.45, 9.25, 7.57], [10.32, 9.34, 5.43], [5.56, 2.24, 5.28], [5.07, 6.56, 2.45]], "O": [[7.02, 6.7, 10.05], [5.27, 8.01, 1.3], [3.94, 5.23, 1.93], [2.86, 4.44, 5.51], [9.11, 1.85, 6.67], [8.43, 0.18, 1.9], [2.84, 1.99, 2.41], [7.82, 6.03, 4.32], [10.07, 10.15, 7.11], [3.24, 10.16, 0.39], [5.76, 0.43, 1.66], [9.4, 5.96, 7.9], [1.93, 8.5, 9.51], [1.07, 9.56, 4.05], [6.45, 5.34, 1.71], [3.79, 9.78, 3.24], [8.42, 3.3, 4.5], [3.04, 9.55, 7.14], [6.41, 2.16, 9.65], [2.69, 7.19, 4.57], [0.83, 7.96, 6.34], [5.38, 8.83, 5.87], [10.49, 5.32, 5.21], [5.71, 4.68, 9.1], [9.04, 4.9, 2.37], [3.92, 6.41, 10.06], [5.24, 6.68, 4.24], [0.85, 2.7, 5.4], [1.47, 4.66, 0.42], [1.84, 1.45, 7.68], [0.36, 9.14, 1.47], [7.99, 3.96, 7.38], [4.47, 0.77, 5.64], [8.31, 7.69, 1.98], [7.49, 2.64, 2.12], [1.67, 4.19, 3.06], [2.57, 7.57, 1.64], [8.84, 1.53, 9.41], [6.33, 5.96, 6.54], [6.62, 8.95, 3.73], [5.72, 2.65, 7.1], [3.17, 3.95, 8.1], [4.12, 3.33, 0.23], [3.72, 6.6, 7.0], [8.64, 4.58, 10.04], [0.7, 0.3, 9.72], [6.64, 1.03, 4.43], [9.63, 8.49, 8.96], [0.6, 6.67, 3.12], [5.6, 3.87, 4.44], [8.72, 8.29, 5.89], [1.31, 6.05, 8.44], [7.16, 7.93, 7.86], [10.45, 1.62, 2.83], [7.28, 9.72, 10.42], [4.76, 8.89, 9.06], [9.25, 10.34, 4.25], [0.28, 3.51, 7.92], [10.31, 6.6, 0.2], [4.22, 0.94, 8.66], [7.03, 0.06, 7.57]], "Sn": [[10.54, 4.91, 9.46], [6.98, 9.15, 1.81], [5.02, 10.13, 7.34], [7.51, 2.05, 7.93], [10.45, 1.28, 8.14], [4.68, 2.88, 8.9], [8.36, 6.06, 0.88], [8.41, 1.49, 3.59], [4.67, 5.33, 5.6], [7.39, 5.68, 8.29], [9.59, 3.76, 6.11], [6.92, 7.56, 5.28], [2.54, 10.42, 8.99], [7.37, 1.28, 0.56]]}}, "density": {"method": "The volume that VASP's r²SCAN+rVV10 gave after the learned potential's quench.", "known_error": "It was 4% from the measured density (root mean square) in 45 oxide glasses and dense films.", "g_per_cm3": 5.89}, "thermal_conductivity": {"method": "Calculated by the harmonic theory of Allen and Feldman, in r²SCAN+rVV10 without spin, by our plane-wave PAW DFT code. That relaxed the cell's atoms again at its volume, to 0.003 eV/Å, and found its force constants by perturbation theory, at 500 eV and Γ. They were interpolated to 4×4×4 wavevectors, with the long-ranged forces of the Born charges. A mode's diffusivity sums its couplings to the others by the heat flux, and we gave that sum's delta function a Gaussian's standard deviation of 1.2 meV, which is four spacings of the lower half of the modes. The modes have Bose–Einstein statistics, and the structure is frozen at every temperature. Anharmonicity, the long free paths of sound waves, any electrons' heat and a film's interfaces are left out.", "known_error": "It usually reads low, and it failed its check on films. For about 55 bulk oxide glasses at room temperature, it gave a median 0.8 of the measured value, and 0.65 to 1.1 for eight in ten. About a quarter of those were measured as diffusivities, which we multiplied by our own heat capacities. For 19 oxide and nitride films the median was 0.8 too, but that range was 0.5 to 1.6, and it predicted the changes between one laboratory's films no better than assuming none. In–Zn and In–Ga–Zn oxides read 0.45 to 0.75, and no oxide of Hf or Zr could be checked. Other temperatures are nearly unchecked, and the cold values can be much lower still, as Si₃N₄'s was at 100 K.", "at_300_k_w_per_m_k": 0.866, "along_x_y_and_z_at_300_k_w_per_m_k": [0.866, 0.874, 0.859], "by_temperature_w_per_m_k": {"100 K": 0.449, "150 K": 0.613, "200 K": 0.728, "250 K": 0.809, "300 K": 0.866, "400 K": 0.937, "500 K": 0.976, "600 K": 0.999}}, "dielectric_response": {"method": "Perturbation theory in r²SCAN+rVV10 by our DFT code, on a shifted 2×2×2 mesh, with the ions' part from the harmonic modes at Γ. One soft mode can dominate that part in a cell.", "known_error": "These weren't themselves checked against measurements. In 356 oxide cells both constants were a median 2% above those of a method in VASP, whose static constant erred by about 25% against measured oxides. That one was 1.6 to 1.8 times too high for five of nine films with much La or Zr, and only 0.4 to 0.6 of the four highest measured constants, those of Nb₂O₅, SrTa₂O₆, LaLuO₃ and a bismuth borate.", "electronic_dielectric_constant": 3.95, "static_dielectric_constant": 12.1, "mean_born_charges_e": {"Ga": 3.04, "O": -2.03, "Sn": 4.08}}, "run_times": ["r²SCAN+rVV10 relaxation, perturbation theory with a field and Allen–Feldman sums in our DFT code (97 atoms): 504 s on 16 vCPUs (AMD EPYC)."]}